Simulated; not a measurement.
{"formula": "Ca2Pt3Al", "space_group": "R-3m", "property": "orbital make-up of the electronic states", "method": {"name": "r²SCAN, with Löwdin's projections of the states", "program": "our DFT code", "known_error": "In our tests on 61 crystals, our DFT code and VASP agreed within 0.05 eV on a centre and 1 point on a share nine times in ten, but another choice of orbitals often changes a share by 10 to 60% of itself, and typically moves a centre by 0.1 eV, or by 0.3 for an early metal's d and 0.7 for a metal's p."}, "notes": ["Our DFT code projects the states on free atoms' orbitals, made orthogonal by Löwdin's method, and our own script averages over energy, so counts and shares are approximate.", "A shell's centre is the mean energy of the middle 80% of its filled states, over all its element's atoms, and its marks are the means around their 10% and 90% points. Its count includes its share of the bonds, so a formally empty shell has one too.", "Energies are from the Fermi level, and states are counted down to −12 eV, or −17 for Al 3p. A shell may have gaps between its marks, so its centre is a mean and needn't be a level. Weight in a distant band can pull a mark far out, and the centre too.", "Densities of states are of both spins, and are converged to about 5%, except beside narrow peaks and in dips. Those at the Fermi level are averaged over about 0.1 eV, so beside a steep edge they take in its tail.", "The rest of the states lies in shells that aren't named, such as most elements' outer s, or in no orbital, as between the atoms. Most metals' empty p shells aren't projected on, so their neighbours' counts and shares take in part of that weight.", "The empty d shell of Ca is projected on for the shares, and not for the counts.", "The d shell of Ca is wide enough to take in part of the neighbours' states, so its weight at the Fermi level can be too high.", "These states are calculated without spin–orbit coupling, which would split Pt 5d."], "structure": {"cell": {"a": 5.611, "c": 12.193}, "sites": [["Ca", "6c", 0, 0, 0.3748], ["Pt", "9d", 0.5, 0, 0.5], ["Al", "3a", 0, 0, 0]], "relaxed_in": "r²SCAN", "starting_structure": "a calculated one from the Alexandria database"}, "values": {"filled_shells": {"Pt 5d": {"electrons_per_atom": 9.2, "centre_eV": -3.48, "lower_mark_eV": -5.2, "upper_mark_eV": -1.8}, "Al 3p": {"electrons_per_atom": 2.4, "centre_eV": -3.62, "lower_mark_eV": -6.3, "upper_mark_eV": -0.7}}, "states_at_the_fermi_level_per_eV_per_atom": 0.38, "mean_states_per_eV_per_atom_in_ranges_from_the_fermi_level": {"−1.5 to 0 eV": 0.39, "−0.3 to 0 eV": 0.36, "0 to 0.3 eV": 0.33, "0 to 1.5 eV": 0.4}, "shares_at_the_fermi_level_percent": {"Pt 5d": 29, "Ca 3d": 21, "Al 3p": 19, "the rest": 31}, "states_at_the_fermi_level_per_eV_per_atom_of_its_element": {"Ca 3d": 0.24, "Pt 5d": 0.22, "Al 3p": 0.43}}, "ground_state": {"method": "r²SCAN", "program": "our DFT code", "energy_above_hull_meV_per_atom": 0, "magnetic_order": "none"}, "notes_on_the_results": {"notes": ["Within 1.5 eV of the Fermi level the density of states, per eV and atom and averaged over about 0.1 eV, is highest (0.54) at the upper end of that range. Within 1.5 eV of the Fermi level it is lowest (0.28) at +0.30 eV."]}, "run_times": {"this_property": ["Our DFT code, r²SCAN single point with density of states, 2 runs (6 atoms, 8×8×8 k-mesh, 15×15×15 k-mesh for the density of states): 10 to 11 s each on 16 vCPUs (AMD EPYC).", "Of these, the runs added for the analysis of the shells (methods run: r²SCAN) used 2.7 vCPU-minutes.", "Of these, the runs added for the analysis of the Fermi level (methods run: r²SCAN) used 2.9 vCPU-minutes.", "A calculation may also rest on runs that weren't added for it."]}}